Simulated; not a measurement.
{"formula": "Sr2Ag3ZnAl4", "space_group": "P-4m2", "property": "optical response and colour of a metal", "method": {"name": "r²SCAN", "program": "dft", "known_error": "In our tests on 21 metals, its reflectance near 633 nm missed the measured one by 4 percentage points in the median, but by 19 to 28 in copper, TiN and AuAl₂, and in an earlier test by 38 in VN."}, "notes": ["The spectrum is that of independent particles, without local fields or spin–orbit coupling. The free electrons' damping isn't calculated, but taken as 0.1 eV. The transitions between bands are smeared by 0.1 eV, and their lifetimes, which would smooth peaks and dips, are left out.", "A reflectance is a flat surface's at normal incidence, and the colour is that of its mirror reflection in daylight. They and ε are means over polarisations. The film is free-standing and has that mean ε, and the sunlight is AM1.5G. The sphere is far smaller than the wavelength, and a value for a range is a mean over photon energy. The dip is the lowest clear local minimum from 390 to 750 nm, and its place is only rough.", "r²SCAN puts the filled d bands of Ag too high, so any transitions from them begin too low, in a true metal by some tenths of an eV.", "The lowest plasmon is taken as the first energy at which ε₁ rises through zero with an ε₂ under 2, or under 5 if that zero is sharp. The strongest peak of energy loss can lie far higher. Over 8 eV ε₁ often grazes zero, so the plasmon can be many eV wide, and another zero could have counted. Its energy hasn't been tested against measurement."], "values": {"unscreened_plasma_energy_of_free_electrons_eV": 5.5, "least_unscreened_plasma_energy_over_polarisations_eV": 4.9, "polarisation_of_plasmon_and_onset": "across c", "lowest_plasmon_eV": 11.73, "interband_onset_eV": null, "reflectance_percent": {"450 nm": 58, "550 nm": 71, "633 nm": 67, "650 nm": 67}, "permittivity_at_633_nm": {"ε1": -11, "ε2": 17}, "dip_in_reflectance": {"wavelength_nm": 670, "reflectance_percent": 66}, "interband_ε2": {"0.5 eV": 48, "0.75 eV": 34, "1 eV": 23, "1.25 eV": 22, "1.5 eV": 19, "2 eV": 16, "3 eV": 5.4, "5 eV": 3.9}, "plasmonic_quality_−ε1/ε2_at_633_nm": 0.65, "colour_CIELAB": {"L*": 87, "a*": -5, "b*": 9, "C*": 11}, "sunlight_absorbed_by_an_opaque_piece_percent": 30, "daylight_through_a_10_nm_film_percent": 30, "width_of_hyperbolic_range_eV": 0.0, "absorption_of_a_small_sphere_in_water_um2_per_um3": {"400 to 700 nm": 27, "700 to 1350 nm": 4.9}, "mean_interband_ε2_from_800_to_2500_nm": 28}, "structure": {"cell": {"a": 4.466, "c": 10.878}, "sites": [["Sr", "2g", 0, 0.5, 0.2466], ["Ag", "1a", 0, 0, 0], ["Ag", "2g", 0, 0.5, 0.6322], ["Zn", "1b", 0.5, 0.5, 0], ["Al", "1c", 0.5, 0.5, 0.5], ["Al", "1d", 0, 0, 0.5], ["Al", "2g", 0, 0.5, 0.8748]], "relaxed_in": "r²SCAN", "starting_structure": "a calculated one from the Alexandria database"}, "ground_state": {"method": "r²SCAN", "program": "dft", "energy_above_hull_meV_per_atom": 50, "magnetic_order": "none"}, "notes_on_the_results": {"notes": ["The free electrons' plasma energy is 5.50 eV (5.8 across c and 4.9 along c). The plasmon is given for light polarised across c, where the crystal conducts best. With the transitions between bands, the lowest plasmon lies at 11.73 eV, where that polarisation's ε₁ rises through zero and ε₂, with the free electrons' part, is 0.79.", "Up to 8 eV, the mean ε₂ of the transitions between bands has a local peak of 7.9 at 3.5 eV. For light polarised across c, the ε₂ of the transitions between bands is already over 1 at 0.3 eV, the lowest energy that is looked at, so no onset is given. A clear window, in which it stays under 1 just above the plasmon, is looked for only where the plasmon lies under 5 eV.", "At 633 nm, depending on the polarisation, it reflects 65% across c and 71% along c, a contrast of 6 points.", "The absorption of a small sphere of it in water has no strong, clear peak between 0.5 and 5 eV, but rises to 130 μm² per μm³ by 5 eV. The sphere's plasmon needs ε₁ near −3.5 and a small ε₂.", "From 2.95 eV to 3.91 eV, ε₁ is negative for one polarisation and positive for another. But to count as hyperbolic it has to be larger in size than ε₂ in both, and no such range is 0.05 eV wide. Within that stretch it comes nearest at 3.16 eV, where ε is −3.6 + 6.3i across c and 2.0 + 6.0i along c."]}, "run_times": {"this_property": ["r²SCAN single point with independent-particle optics (10 atoms, 294 k-points, 147-point k-mesh for the optics, 126 bands, k·p interpolation between the k-points): 79 s on 4 vCPUs (AMD EPYC)."]}}